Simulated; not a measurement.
{"formula": "Hf2Co2Ag", "space_group": "P4/mbm", "property": "magnetic ordering temperature, exchange couplings and magnons", "method": {"name": "r²SCAN linear response, with a classical Monte Carlo", "program": "The DFT code and UppASD 6.0.2"}, "notes": ["The spins are turned slightly, with all the electrons free to relax, and the energy is mapped on E = −Σ J e·e over pairs of unit vectors, so a positive J favours parallel spins.", "The Curie–Weiss temperature is much rougher than an ordering temperature, and can have the wrong sign where couplings compete.", "A coupling's neighbours are the number of such pairs that an atom of its first site has, on average.", "The values leave out spin–orbit coupling.", "The remaining notes are on the crystal's structure and ground state.", "r²SCAN puts the magnetic metals Cr, Fe and Co too low in energy beside many of their compounds, so one that has been made can seem unstable, most of all where that element is among its competing phases.", "r²SCAN can give a metal moments that are too large, or that the real one lacks, and can choose the wrong order."], "caution": "Some of these results are doubtful; see the notes after them.", "structure": {"cell": {"a": 7.088, "c": 3.228}, "sites": [["Hf", "4g", 0.1733, 0.6733, 0], ["Co", "4h", 0.3797, 0.8797, 0.5], ["Ag", "2b", 0, 0, 0.5]], "relaxed_in": "r²SCAN", "starting_structure": "a calculated one from the Alexandria database"}, "values": {"neel_temperature_K": 504, "mean_field_temperature_K": 815, "curie_weiss_temperature_K": 646, "model_keeps_the_order": true, "magnon_bandwidth_meV": 893, "fastest_magnon_speed_km_per_s": 71, "slowest_magnon_speed_km_per_s": 47, "mean_spins_with_what_they_induce_μB": {"Co": 0.82}, "chief_couplings": [{"pair": "Co–Co", "distance_Å": 2.41, "neighbours": 1, "spins": "parallel", "J_meV": 107.1}, {"pair": "Co–Co", "distance_Å": 3.23, "neighbours": 2, "spins": "parallel", "J_meV": 26.7}, {"pair": "Co–Co", "distance_Å": 3.99, "neighbours": 4, "spins": "opposed", "J_meV": -3.0}, {"pair": "Co–Co", "distance_Å": 4.03, "neighbours": 2, "spins": "parallel", "J_meV": -6.7}, {"pair": "Co–Co", "distance_Å": 5.13, "neighbours": 8, "spins": "opposed", "J_meV": -1.8}, {"pair": "Co–Co", "distance_Å": 5.65, "neighbours": 2, "spins": "parallel", "J_meV": 6.1}, {"pair": "Co–Co", "distance_Å": 6.46, "neighbours": 2, "spins": "parallel", "J_meV": 13.4}]}, "ground_state": {"method": "r²SCAN", "program": "dft", "energy_above_hull_meV_per_atom": 159, "magnetic_order": "antiferromagnetic"}, "notes_on_the_results": {"notes": ["In this calculation it is a metal.", "All of one atom's couplings add up to: Co +211 meV. In such a sum each counts as positive where it favours this order. The model fades them out between 12 and 24 Å, and each sum is of the faded ones, though the chief couplings are given whole. In the model, parallel spins lie 22 meV per spin above this order, with the structure held.", "In the model this order is stable against every small turn, so no spiral, canting or other order lies lower.", "Moments this small change their size as they turn, which the model leaves out, so the temperatures may be wrong by a factor of two or more.", "The magnons are from linear spin-wave theory without anisotropy. The higher magnons would be broadened by the electrons' spin flips. The model holds these small moments at a fixed size, so its magnons may be far off.", "The response is on a k-mesh of 735 points, with a smearing of 0.1 eV.", "A metal's distant couplings converge slowly. In our test on 142 metals of up to 16 atoms, by the force theorem, a k-mesh 1.5 times as fine, with the couplings faded out by 36 Å, changed the mean-field temperature by a median 1%. It changed those stiffnesses and magnon speeds that we would give as values by a median 3%, and one in ten by over 14%, and it reversed the order's stability against small turns in 9 of the metals."]}, "run_times": {"this_property": ["r²SCAN single point (10 atoms, 90 k-points, spin-polarised, light settings): 28 s on 4 vCPUs (Intel Xeon).", "r²SCAN single point with exchange couplings (10 atoms, 735 k-points, spin-polarised): 9.6 min on 16 vCPUs (Intel Xeon).", "UppASD, classical Heisenberg Monte Carlo temperature scan with the model's ground state and spin waves (4 spins and 2,874 couplings per cell, supercells of some thousands of spins): 5.6 min on 4 vCPUs (Intel Xeon).", "Together these used 3.0 vCPU-hours."]}}